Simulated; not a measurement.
{"formula": "LiTi2O4", "space_group": "Fd-3m", "property": "relaxed structure and ground state", "method": {"name": "r²SCAN", "program": "dft", "in_general": "The crystal is relaxed with density functional theory in a plane-wave PAW code, using r²SCAN, a meta-GGA functional, with spin. DFT starts from a learned potential's guess (PET-MAD or PET-OMat) where that lies near the starting structure, and from the starting structure too where the guess goes far. A few collinear magnetic orders are tried wherever a moment survives, and the relaxation keeps the starting symmetry unless such an order lowers it. All this is at 0 K, for perfectly ordered crystals, without zero-point energy, spin–orbit coupling, a Hubbard U or long-range dispersion forces.", "caveats": ["The ground state's runs didn't search the filling of the open d or f shell, so a state of lower energy, perhaps with a gap, may have been missed."]}, "values": {"volume_Å3_per_atom": 10.54, "density_g_per_cm3": 3.75, "formation_energy_eV_per_atom": -3.102, "cohesive_energy_eV_per_atom": 6.29, "band_gap_eV": 0.0, "magnetic_order": "ferromagnetic", "net_spin_moment_μB_per_formula_unit": 0.58, "largest_atomic_spin_moment_μB": 0.2}, "structure": {"origin_choice": 2, "cell": {"a": 8.388}, "sites": [["Li", "8a", 0.125, 0.125, 0.125], ["Ti", "16d", 0.5, 0.5, 0.5], ["O", "32e", 0.2625, 0.2625, 0.2625]], "relaxed_in": "r²SCAN", "starting_structure": "a measured one from the Crystallography Open Database", "before_relaxation": {"space_group": "Fd-3m", "origin_choice": 2, "cell": {"a": 8.391}, "sites": [["Li", "8a", 0.125, 0.125, 0.125], ["Ti", "16d", 0.5, 0.5, 0.5], ["O", "32e", 0.265, 0.265, 0.265]]}}, "measured": ["Measured at an unlisted temperature: a = 8.391 Å (Deschanvres et al., Materials Research Bulletin, 1971; COD 1001100). The relaxed volume is 0.1% smaller. In the measured cell, the relaxed fractional coordinates put every atom within 0.04 Å of its measured place."], "notes_on_the_results": {"notes": ["Relaxed LiTi₂O₄: space group Fd-3m, 14 atoms in the primitive cell, 10.54 Å³ per atom, 3.75 g/cm³", "Neighbours: Li has 4 O at 2.00 Å [LiO₄ tetrahedron]. Ti has 6 O at 2.00 Å [TiO₆ octahedron, angles 84 to 96°]. O has 1 Li at 2.00 Å and 3 Ti at 2.00 Å. The shortest Ti–Ti distance is 2.97 Å, Li–Ti 3.48 Å and Li–Li 3.63 Å.", "Formation energy: −3.102 eV per atom, from bcc Li (space group Im-3m), ω-Ti (space group P6/mmm, lower in r²SCAN than its usual form) and O₂ molecules.", "Magnetism: undecided, since the lowest states are too close to rank with confidence. One has no moments, and the results here are for another, which is ferromagnetic, with a net moment of 0.58 μB per formula unit (μ₀M = 0.092 T). The moments within atomic spheres, whose radii are about 0.4 of each atom's shortest bond and so grow with it, are Ti 0.20 μB.", "This is the lowest state found from six collinear starts. On the structure relaxed from parallel spins, rougher runs with fewer k-points give the states these energies in meV per Ti: parallel, 0; parallel (0.1 μB on Ti), +0.9; no moments, +1.5. With the full k-points, and relaxed only where that promised a gain, the best other state lies 4.0 meV per Ti higher.", "Band gap (r²SCAN): none, so it is a metal. Its electrons could fill whole bands, but these overlap the next by at least 0.81 eV. The density of states at the Fermi level, averaged over about 0.1 eV, is 0.28 per eV per atom. Its spin polarisation is 23%, in favour of the majority spin."]}, "run_times": {"this_calculation": ["r²SCAN single point, 10 runs: from 3 s (14 atoms, 5×5×5 k-mesh, light settings) to 13 s (28 atoms, 64 k-points, spin-polarised, light settings) on 4 vCPUs (AMD EPYC), summing to 72 s.", "r²SCAN relaxation (14 atoms, 7×7×7 k-mesh, spin-polarised, 5 steps): 8 s on 16 vCPUs (AMD EPYC).", "r²SCAN single point with band energies (14 atoms, 9×9×9 k-mesh, bands at 68 k-points, spin-polarised): 16 s on 16 vCPUs (Intel Xeon).", "Together these used 11 vCPU-minutes."]}}